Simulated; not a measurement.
{"material": "amorphous SiO₂/largely crystalline HfO₂ with an oxide layer of 50% La and 50% Sr", "family": "dipole layers between amorphous silica and largely crystalline hafnia", "design": {"dopant": "La", "codopant": "Sr", "share": 50}, "added_cations_1e14_per_cm2": {"La": 3.63, "Sr": 3.63}, "method": "Learned potentials made this structure. NEP89 quenched the two films, and PET-MAD relaxed them, and then, with every mass set to 25 u, melted the middle of the stack at 5000 K, held it at 3200 K for 4.5 ps, cooled it to 1400 K in 9 ps and then to 100 K, and relaxed it. r²SCAN at 500 eV (PAW, Γ point, dipole correction) then relaxed it for up to 12 steps, towards 0.12 eV/Å. Atoms tagged 0 stayed where the potentials put them, and those tagged 2 moved as one body. The undoped stacks' and crystalline oxides' values were calculated beforehand in the DFT code, with the same PAW files. A threshold shift is the vacuum step of a blank, which is the same stack with a layer of HfO₂, less this stack's.", "check_against_measurements": "This method missed its check: for six elements, differences between mean shifts were 0.32 V off, where 0.25 was allowed and predicting no change gives 0.44. That supports a large change's direction, and not its size. The other quantities are unchecked. Measured with Sr alone, in other stacks: the most negative of five caps of unknown dose (Kirsch et al., Applied Physics Letters, 2008), whose shifts were 0.25 to 0.6 V in size (Sivasubramani et al., VLSI Symposium 2007).", "limits": "There is no silicon channel, gate metal or fixed charge, and the layer was put at the interface by hand. The potentials have no explicit long-range electrostatics. PET-MAD's energies favour large dipoles more than r²SCAN's do, so it probably exaggerates differences between layers. The slab's free faces can set its gap. The melt's height is fixed by an assumed volume for each oxide, which the added thickness mostly repeats.", "note": "This is one small glass. Its step scatters from glass to glass by 0.6 to 1.2 V, depending on the layer, so only the mean of many is a prediction. A state's shares are as the DFT code divides it among the atoms, and another division would give other shares.", "zero_of_the_shifts": "The blank only adds HfO₂ to HfO₂, which should shift nothing, yet its vacuum step lies 0.26 ± 0.05 V from that of the stack with no layer, for an unknown cause. So the zero of these shifts is unsure by about that much, and those from the blank were mostly more negative than the measured ones.", "threshold_shift_of_all_cells_V": {"mean": -0.976, "standard_error": 0.083, "cells": 127, "mean_from_the_stack_with_no_layer": -0.716}, "r2SCAN": {"vacuum_step_hafnia_less_silica_eV": 1.176, "slab_gap_eV": 3.008, "highest_filled_state_shares": {"Si": 0.0, "O": 0.95, "Hf": 0.03, "Sr": 0.0, "La": 0.01}, "lowest_empty_state_shares": {"Si": 0.3, "O": 0.67, "Hf": 0.0, "Sr": 0.02, "La": 0.0}, "threshold_shift_V": -2.443, "largest_force_left_eV_per_angstrom": 0.049, "dopants": {"La": {"effective_coordination_number": 5.6, "oxygen_bond_angstrom": 2.468, "share_of_its_oxygens_on_Si": 0.25, "share_of_its_oxygens_on_Hf": 0.8}, "Sr": {"effective_coordination_number": 5.22, "oxygen_bond_angstrom": 2.513, "share_of_its_oxygens_on_Si": 0.6, "share_of_its_oxygens_on_Hf": 0.45}}, "Si_O_Si_bridges": 40, "oxygens_on_one_Si": 15, "O_O_bonds": 0}, "structure_from_the_learned_potentials": {"cell_angstrom": [10.5, 10.5, 29.0], "elements": "Si O Si O O O O O O Si O O Si O O O Si O O O Si O O O Si O O O O O Si O Si Si Si Si Si Si O O O O O Si Si O O O Si O O Si O Si Si O O Si O Si O O O O Si O O O O O Si O O O O Hf O O O O Hf O O Hf O Hf Hf O O O O O Hf O Hf O Hf O Hf Hf Hf O Hf O Hf O Hf O Hf O O Hf O O Hf O Hf O O O O O O Hf Hf Hf Hf O O O O Hf O O O O O O O O O Hf O O O O O O O O Sr O O Sr La La Sr O La La O Sr", "tags": "110101100111101110000000111110101111000111001001001010011001101110010001122221121222121211112112111212122211222112112211121112211222222211112212111111111111111111", "positions_angstrom": [[10.481, 0.818, 15.959], [6.786, 2.344, 13.094], [9.562, 9.841, 6.344], [10.214, 3.896, 11.649], [8.583, 8.67, 5.735], [3.225, 8.657, 16.796], [9.827, 9.601, 10.456], [3.155, 3.699, 7.899], [9.185, 4.072, 5.639], [1.05, 3.064, 11.386], [1.401, 0.213, 9.441], [0.027, 7.25, 11.698], [7.544, 7.345, 9.427], [2.905, 9.26, 7.631], [3.527, 9.626, 10.296], [5.677, 4.854, 11.751], [2.32, 9.409, 9.197], [1.441, 1.63, 7.334], [7.373, 2.01, 5.818], [2.531, 6.176, 7.349], [7.741, 3.559, 6.27], [5.068, 5.57, 7.628], [2.299, 7.861, 5.408], [6.284, 1.317, 8.09], [10.474, 0.586, 10.151], [9.652, 1.725, 9.502], [9.187, 7.164, 9.571], [0.592, 1.309, 11.672], [5.502, 3.663, 9.305], [8.574, 0.166, 7.36], [6.705, 9.061, 11.887], [7.752, 3.458, 7.925], [3.98, 10.318, 11.71], [6.658, 2.625, 8.958], [1.137, 0.479, 13.101], [6.572, 1.497, 11.777], [7.122, 0.737, 6.833], [2.515, 6.272, 5.731], [0.587, 4.054, 7.354], [2.717, 0.111, 12.71], [4.931, 1.153, 11.554], [3.943, 5.597, 9.749], [2.121, 0.061, 5.43], [1.067, 1.28, 5.765], [5.466, 5.051, 10.209], [4.037, 5.784, 5.254], [10.129, 0.573, 5.431], [1.333, 8.131, 9.557], [3.575, 5.255, 8.183], [0.416, 9.106, 6.855], [0.844, 1.235, 14.508], [7.108, 8.424, 6.434], [7.256, 8.145, 13.077], [5.492, 5.781, 6.068], [1.964, 9.177, 6.305], [6.865, 8.362, 10.465], [5.074, 9.22, 12.369], [1.657, 3.068, 8.071], [7.347, 8.009, 7.994], [9.815, 5.311, 15.829], [6.866, 5.885, 9.661], [6.373, 9.893, 6.275], [2.341, 3.196, 12.241], [1.348, 3.188, 9.684], [10.38, 8.066, 10.319], [0.985, 2.749, 5.056], [1.237, 5.369, 5.183], [7.195, 2.245, 10.439], [6.233, 7.219, 5.802], [6.572, 4.59, 5.742], [0.334, 4.105, 5.753], [7.302, 0.044, 11.831], [5.421, 9.473, 18.493], [2.403, 8.215, 22.123], [0.64, 3.282, 23.938], [4.152, 7.101, 22.41], [5.898, 5.695, 21.924], [5.348, 6.504, 18.0], [7.364, 1.996, 20.29], [7.656, 0.475, 23.875], [6.091, 0.653, 19.693], [4.148, 3.286, 23.937], [0.647, 0.473, 23.881], [4.146, 1.85, 22.412], [2.872, 1.044, 17.902], [0.652, 7.098, 22.417], [9.355, 6.034, 19.239], [7.644, 3.284, 23.934], [7.893, 10.072, 19.332], [2.151, 6.857, 18.048], [0.428, 10.122, 19.391], [6.308, 4.07, 17.307], [9.395, 4.434, 23.512], [6.026, 1.272, 17.721], [4.443, 0.396, 16.79], [2.391, 0.438, 21.927], [9.358, 9.046, 20.145], [0.906, 1.953, 20.345], [5.76, 8.274, 14.497], [2.394, 4.433, 23.512], [4.147, 7.97, 18.624], [5.896, 2.966, 22.117], [2.621, 6.669, 15.931], [4.145, 5.725, 23.878], [0.642, 1.848, 22.409], [4.158, 8.534, 23.938], [0.06, 7.769, 13.591], [3.271, 4.25, 19.023], [5.897, 4.435, 23.506], [7.652, 8.534, 23.936], [5.903, 8.218, 22.115], [5.668, 5.578, 16.188], [0.438, 4.713, 19.272], [9.395, 5.694, 21.931], [2.127, 5.637, 19.787], [4.207, 1.935, 15.634], [9.405, 9.686, 23.507], [9.406, 8.216, 22.123], [5.813, 9.925, 15.529], [9.681, 8.185, 18.264], [8.068, 7.398, 20.24], [0.657, 8.531, 23.944], [3.943, 6.82, 20.277], [1.176, 8.831, 18.036], [2.321, 0.699, 19.828], [7.648, 1.85, 22.406], [5.905, 9.683, 23.507], [8.036, 4.653, 19.573], [2.711, 9.231, 19.392], [5.9, 0.441, 21.924], [7.643, 5.727, 23.884], [7.652, 7.101, 22.411], [4.149, 0.475, 23.88], [2.393, 2.962, 22.126], [9.401, 0.441, 21.92], [2.388, 5.69, 21.928], [1.754, 7.44, 14.332], [4.388, 6.97, 14.861], [0.497, 7.219, 20.29], [0.292, 2.022, 16.983], [0.646, 5.723, 23.888], [2.404, 9.684, 23.512], [4.235, 1.456, 20.265], [9.394, 2.968, 22.118], [3.683, 4.954, 16.067], [0.2, 9.69, 13.17], [9.49, 6.457, 14.629], [0.6, 9.857, 16.417], [9.055, 3.982, 15.274], [8.851, 0.585, 15.888], [4.375, 3.466, 13.423], [9.193, 5.784, 17.241], [0.976, 5.267, 15.971], [9.469, 2.635, 19.207], [7.733, 9.206, 17.134], [2.346, 3.248, 17.049], [8.039, 4.692, 13.065], [6.856, 7.355, 15.812], [5.798, 4.633, 19.566], [7.144, 2.57, 15.759], [6.283, 4.489, 14.658], [9.495, 4.224, 9.465]]}, "structure_after_r2SCAN": {"cell_angstrom": [10.5, 10.5, 29.0], "elements": "Si O Si O O O O O O Si O O Si O O O Si O O O Si O O O Si O O O O O Si O Si Si Si Si Si Si O O O O O Si Si O O O Si O O Si O Si Si O O Si O Si O O O O Si O O O O O Si O O O O Hf O O O O Hf O O Hf O Hf Hf O O O O O Hf O Hf O Hf O Hf Hf Hf O Hf O Hf O Hf O Hf O O Hf O O Hf O Hf O O O O O O Hf Hf Hf Hf O O O O Hf O O O O O O O O O Hf O O O O O O O O Sr O O Sr La La Sr O La La O Sr", "tags": "110101100111101110000000111110101111000111001001001010011001101110010001122221121222121211112112111212122211222112112211121112211222222211112212111111111111111111", "positions_angstrom": [[10.791, 0.776, 15.877], [6.915, 2.309, 13.014], [9.562, 9.841, 6.344], [10.355, 3.83, 11.682], [8.583, 8.67, 5.735], [3.65, 8.648, 16.593], [9.927, 9.53, 10.434], [3.155, 3.699, 7.899], [9.185, 4.072, 5.639], [1.194, 3.017, 11.392], [1.501, 0.17, 9.452], [0.128, 7.135, 11.615], [7.606, 7.3, 9.396], [2.905, 9.26, 7.631], [3.665, 9.548, 10.234], [5.749, 4.888, 11.716], [2.402, 9.362, 9.209], [1.441, 1.63, 7.334], [7.373, 2.01, 5.818], [2.531, 6.176, 7.349], [7.741, 3.559, 6.27], [5.068, 5.57, 7.628], [2.299, 7.861, 5.408], [6.284, 1.317, 8.09], [10.573, 0.521, 10.167], [9.73, 1.629, 9.487], [9.247, 7.126, 9.502], [0.726, 1.27, 11.635], [5.479, 3.654, 9.287], [8.574, 0.166, 7.36], [6.895, 9.089, 11.811], [7.752, 3.458, 7.925], [4.173, 10.286, 11.614], [6.651, 2.643, 8.939], [1.353, 0.431, 13.026], [6.709, 1.499, 11.685], [7.122, 0.737, 6.833], [2.515, 6.272, 5.731], [0.587, 4.054, 7.354], [2.92, 0.099, 12.601], [5.099, 1.119, 11.366], [3.958, 5.607, 9.736], [2.121, 0.061, 5.43], [1.067, 1.28, 5.765], [5.491, 5.057, 10.187], [4.037, 5.784, 5.254], [10.129, 0.573, 5.431], [1.416, 8.079, 9.521], [3.575, 5.255, 8.183], [0.416, 9.106, 6.855], [1.08, 1.204, 14.407], [7.108, 8.424, 6.434], [7.53, 8.191, 12.964], [5.492, 5.781, 6.068], [1.964, 9.177, 6.305], [6.947, 8.326, 10.417], [5.278, 9.235, 12.3], [1.657, 3.068, 8.071], [7.347, 8.009, 7.994], [10.164, 5.239, 15.705], [6.902, 5.849, 9.585], [6.373, 9.893, 6.275], [2.52, 3.136, 12.185], [1.382, 3.167, 9.674], [10.456, 7.993, 10.272], [0.985, 2.749, 5.056], [1.237, 5.369, 5.183], [7.308, 2.336, 10.376], [6.233, 7.219, 5.802], [6.572, 4.59, 5.742], [0.334, 4.105, 5.753], [7.484, 0.07, 11.66], [5.832, 9.429, 18.355], [2.82, 8.209, 21.949], [1.057, 3.276, 23.764], [4.569, 7.096, 22.236], [6.315, 5.689, 21.75], [5.772, 6.48, 17.867], [7.738, 2.005, 20.096], [8.073, 0.469, 23.701], [6.481, 0.639, 19.539], [4.565, 3.28, 23.762], [1.064, 0.467, 23.707], [4.563, 1.845, 22.238], [3.234, 1.024, 17.739], [1.069, 7.093, 22.242], [9.769, 6.023, 19.097], [8.061, 3.279, 23.76], [8.292, 10.078, 19.194], [2.562, 6.838, 17.854], [0.834, 10.092, 19.251], [6.658, 3.999, 17.181], [9.812, 4.428, 23.337], [6.384, 1.215, 17.548], [4.782, 0.341, 16.634], [2.808, 0.432, 21.752], [9.754, 9.06, 20.003], [1.328, 1.94, 20.156], [6.078, 8.22, 14.417], [2.811, 4.428, 23.338], [4.546, 7.936, 18.444], [6.313, 2.96, 21.942], [2.974, 6.606, 15.754], [4.562, 5.72, 23.704], [1.059, 1.842, 22.235], [4.576, 8.528, 23.764], [0.373, 7.692, 13.488], [3.678, 4.254, 18.876], [6.314, 4.43, 23.332], [8.069, 8.528, 23.762], [6.32, 8.212, 21.941], [6.013, 5.51, 16.094], [0.866, 4.705, 19.074], [9.812, 5.688, 21.757], [2.535, 5.641, 19.638], [4.585, 1.869, 15.467], [9.822, 9.681, 23.333], [9.823, 8.21, 21.949], [6.191, 9.882, 15.403], [10.067, 8.169, 18.12], [8.48, 7.401, 20.077], [1.074, 8.525, 23.77], [4.337, 6.82, 20.105], [1.554, 8.794, 17.892], [2.724, 0.658, 19.678], [8.065, 1.844, 22.231], [6.322, 9.678, 23.332], [8.451, 4.651, 19.43], [3.114, 9.204, 19.196], [6.317, 0.436, 21.75], [8.06, 5.721, 23.709], [8.069, 7.095, 22.237], [4.566, 0.469, 23.706], [2.81, 2.956, 21.952], [9.818, 0.435, 21.746], [2.806, 5.684, 21.754], [2.088, 7.337, 14.124], [4.718, 6.879, 14.685], [0.931, 7.205, 20.11], [0.619, 1.972, 16.899], [1.063, 5.717, 23.714], [2.821, 9.678, 23.338], [4.636, 1.448, 20.091], [9.811, 2.963, 21.944], [4.018, 4.888, 15.922], [0.458, 9.614, 13.05], [9.809, 6.402, 14.522], [0.952, 9.817, 16.271], [9.395, 3.921, 15.147], [9.17, 0.533, 15.798], [4.557, 3.54, 13.457], [9.568, 5.748, 17.106], [1.324, 5.205, 15.802], [9.861, 2.627, 19.069], [8.064, 9.158, 17.037], [2.664, 3.23, 17.015], [8.341, 4.728, 13.058], [7.197, 7.284, 15.664], [6.218, 4.565, 19.465], [7.41, 2.46, 15.626], [6.592, 4.445, 14.546], [9.485, 4.056, 9.559]]}, "run_times": ["melt and quench of 2 cells with the learned potential PET-MAD, 64 runs (162 atoms): 2,197 to 5,242 s each on 4 vCPUs (AMD EPYC, Intel Xeon).", "r²SCAN relaxation, 128 runs (162 atoms): 117 to 1,333 s each on 16 vCPUs (AMD EPYC, Intel Xeon).", "HSE06 single point, 4 runs (162 atoms): 443 to 691 s each on 16 vCPUs (AMD EPYC)."]}